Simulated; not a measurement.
{"formula": "ZrNi5Al2", "space_group": "I4/mmm", "property": "optical response and colour of a metal", "method": {"name": "r²SCAN", "program": "dft", "known_error": "In our tests on 21 metals, its reflectance near 633 nm missed the measured one by 4 percentage points in the median, but by 19 to 28 in copper, TiN and AuAl₂, and in an earlier test by 38 in VN."}, "notes": ["The spectrum is that of independent particles, without local fields or spin–orbit coupling. The free electrons' damping isn't calculated, but taken as 0.1 eV. The transitions between bands are smeared by 0.1 eV, and their lifetimes, which would smooth peaks and dips, are left out.", "A reflectance is a flat surface's at normal incidence, and the colour is that of its mirror reflection in daylight. They and ε are means over polarisations. The film is free-standing and has that mean ε, and the sunlight is AM1.5G. The sphere is far smaller than the wavelength, and a value for a range is a mean over photon energy.", "The lowest plasmon is taken as the first energy at which ε₁ rises through zero with an ε₂ under 2, or under 5 if that zero is sharp. The strongest peak of energy loss can lie far higher. Over 8 eV ε₁ often grazes zero, so the plasmon can be many eV wide, and another zero could have counted. Its energy hasn't been tested against measurement."], "values": {"unscreened_plasma_energy_of_free_electrons_eV": 3.52, "least_unscreened_plasma_energy_over_polarisations_eV": 2.64, "polarisation_of_plasmon_and_onset": "across c", "lowest_plasmon_eV": 17.19, "interband_onset_eV": null, "reflectance_percent": {"450 nm": 55, "550 nm": 61, "633 nm": 60, "650 nm": 59}, "permittivity_at_633_nm": {"ε1": 3.5, "ε2": 33}, "interband_ε2": {"0.5 eV": 36, "0.75 eV": 34, "1 eV": 33, "1.25 eV": 23, "1.5 eV": 28, "2 eV": 32, "3 eV": 16, "5 eV": 10}, "colour_CIELAB": {"L*": 82, "a*": -2, "b*": 4, "C*": 5}, "sunlight_absorbed_by_an_opaque_piece_percent": 43, "daylight_through_a_10_nm_film_percent": 16, "width_of_hyperbolic_range_eV": 0.0, "absorption_of_a_small_sphere_in_water_um2_per_um3": {"400 to 700 nm": 12, "700 to 1350 nm": 4.4}, "mean_interband_ε2_from_800_to_2500_nm": 30}, "structure": {"cell": {"a": 3.828, "c": 13.461}, "sites": [["Zr", "2a", 0, 0, 0], ["Ni", "2b", 0, 0, 0.5], ["Ni", "8g", 0, 0.5, 0.1355], ["Al", "4e", 0, 0, 0.2521]], "relaxed_in": "r²SCAN", "starting_structure": "a calculated one from the Alexandria database"}, "ground_state": {"method": "r²SCAN", "program": "dft", "energy_above_hull_meV_per_atom": 27, "magnetic_order": "none"}, "notes_on_the_results": {"notes": ["The free electrons' plasma energy is 3.52 eV (3.9 across c and 2.6 along c). The plasmon is given for light polarised across c, where the crystal conducts best. That polarisation's ε₁ first rises through zero at 1.18 eV, but with an ε₂ of 20 that is too damped to count as a plasmon. The lowest zero that is sharp, or has little loss, is the plasmon at 17.19 eV.", "Up to 8 eV, the mean ε₂ of the transitions between bands has local peaks of 33 at 1.8 eV and 12 at 4.7 eV. For light polarised across c, the ε₂ of the transitions between bands is already over 1 at 0.3 eV, the lowest energy that is looked at, so no onset is given. A clear window, in which it stays under 1 just above the plasmon, is looked for only where the plasmon lies under 5 eV.", "At 633 nm, by axis, ε is 13 + 27i across c and −16 + 45i along c. Depending on the polarisation, it reflects 54% across c and 72% along c, a contrast of 18 points.", "Between 0.5 and 5 eV, a small sphere of it in water absorbs with its most prominent peak at 4.24 eV, where its cross-section for each volume is 49 μm² per μm³ and ε is −1.7 + 8.4i for the polarisation that absorbs most. The sphere's plasmon needs ε₁ near −3.5 and a small ε₂.", "From 0.33 eV to 1.17 eV, ε₁ is negative for one polarisation and positive for another, and that is the widest of several such stretches. But to count as hyperbolic it has to be larger in size than ε₂ in both, and no such range is 0.05 eV wide. Within that stretch it comes nearest at 0.43 eV, where ε is −46 + 61i across c and 24 + 32i along c."]}, "run_times": {"this_property": ["r²SCAN single point with independent-particle optics (8 atoms, 576 k-points, 117 bands, k·p interpolation between the k-points): 65 s on 4 vCPUs (AMD EPYC)."]}}